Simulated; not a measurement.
{"formula": "RhPt2", "space_group": "I4/mmm", "property": "magnetic ground state among collinear orders", "method": {"name": "r²SCAN", "program": "dft", "known_error": "On metals with no moment on V to Ni or in an f shell in our tests, it told rightly whether a magnet has a net moment or is an antiferromagnet in 4 of 7, gave moments to 7 of 18 that have no magnetic order, and made weak magnets' moments several times too large. Its competing phases and elements may have used any of our builds. Put on one zero, their energies agreed within 0.13 meV per atom in nine of ten, but about one magnetic run in fifty ended in another state."}, "notes": ["The moments are spins alone, and a site's is that within a sphere whose radius is about 0.4 of its atom's shortest bond.", "The values with spin–orbit coupling rest on a further run, with no atom moved and the spins started along c. All the others leave it out.", "The polarisation is averaged over about 0.1 eV.", "The magnetic orders were compared without spin–orbit coupling, which is strong on Rh, and can change which is lowest.", "r²SCAN can give a metal moments that are too large, or that the real one lacks, and can choose the wrong order."], "caution": "Some of these results are doubtful; see the notes after them.", "structure": {"cell": {"a": 2.752, "c": 11.826}, "sites": [["Rh", "2a", 0, 0, 0], ["Pt", "4e", 0, 0, 0.337]], "relaxed_in": "r²SCAN", "starting_structure": "a calculated one from the Alexandria database"}, "values": {"magnetic_order": "ferromagnetic", "kind_of_order_is_decided_in_this_method": true, "net_moment_μB_per_formula_unit": 2.02, "magnetisation_T": 0.52, "site_moments_μB": {"Rh": 1.17, "Pt": 0.45}, "spin_polarisation_at_fermi_level_percent": 11, "with_spin_orbit": {"sizes_of_spin_moments_μB": {"Rh": 1.02, "Pt": 0.38}, "net_spin_moment_μB_per_formula_unit": 1.72}, "without_it_on_the_same_k_points": {"sizes_of_spin_moments_μB": {"Rh": 1.17, "Pt": 0.45}, "net_spin_moment_μB_per_formula_unit": 2.0}, "list_of_orders": [{"order": "parallel spins", "energy_meV_per_magnetic_atom": 0}, {"order": "spins opposed in all of the Pt–Pt pairs at 2.83 Å (0.2 μB on Pt)", "energy_meV_per_magnetic_atom": 5.5}, {"order": "no moments", "energy_meV_per_magnetic_atom": 46}]}, "ground_state": {"method": "r²SCAN", "program": "dft", "energy_above_hull_meV_per_atom": 0}, "notes_on_the_results": {"notes": ["By their coarse meshes of k-points, the list's energies can be several meV off.", "This is the lowest state found from 11 collinear starts. The list's distances and energies, per Rh, are from rougher runs with fewer k-points, on the structure relaxed from parallel spins. With the two compared states relaxed and with the full k-points, the best other state lies 10.8 meV per Rh higher."]}}